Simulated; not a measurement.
{"formula": "C10H18O6", "space_group": "P2_1/c", "property": "band gap", "method": {"name": "HSE06, without phonons or spin–orbit coupling, but for the values that name the coupling", "program": "dft", "known_error": "In our tests on crystals of molecules or rare-gas atoms, HSE06's gap was 2 to 4.6 eV narrower than our G₀W₀'s and 3.8 narrower than one measured band gap, though 0.3 above one edge of absorption."}, "notes": ["Coordinates of k are in the reciprocal axes of the conventional cell."], "structure": {"cell": {"a": 6.375, "b": 5.828, "c": 14.382, "beta": 116.2}, "sites": [["C", "4e", 0.0603, 0.1631, 0.3423], ["C", "4e", 0.1316, 0.5171, 0.0135], ["C", "4e", 0.1591, 0.5422, 0.914], ["C", "4e", 0.1967, 0.7061, 0.1829], ["C", "4e", 0.2302, 0.7233, 0.0848], ["H", "4e", 0.0714, 0.1312, 0.2696], ["H", "4e", 0.0673, 0.6973, 0.8742], ["H", "4e", 0.1442, 0.6209, 0.5436], ["H", "4e", 0.2531, 0.6327, 0.7262], ["H", "4e", 0.2522, 0.142, 0.9599], ["H", "4e", 0.3018, 0.012, 0.8013], ["H", "4e", 0.3105, 0.1713, 0.6386], ["H", "4e", 0.3434, 0.5668, 0.9324], ["H", "4e", 0.4163, 0.74, 0.1053], ["O", "4e", 0.1928, 0.1313, 0.8848], ["O", "4e", 0.2587, 0.1879, 0.5641], ["O", "4e", 0.3402, 0.5216, 0.2437]], "relaxed_in": "r²SCAN+rVV10", "starting_structure": "a measured one from the Crystallography Open Database"}, "values": {"band_gap_eV": 6.73, "gap_type": "indirect", "valence_top_at": "zone-boundary point k = (0.5, 0, 0)", "conduction_bottom_at": "Γ", "least_direct_gap_eV": 7.0, "least_direct_gap_at": "zone-boundary point k = (0.5, 0, 0)", "band_gap_with_spin_orbit_eV": 6.73}, "ground_state": {"method": "r²SCAN+rVV10", "program": "dft", "energy_above_hull_meV_per_atom": 147, "band_gap_eV": 5.53, "magnetic_order": "none"}, "notes_on_the_results": {"notes": ["Spin–orbit coupling doesn't change the gap in r²SCAN on this structure, and so is taken not to change HSE06's.", "The remaining notes are on the crystal's structure and ground state.", "Its volume ends 6% smaller than in the measured structure from which it began. The calculation leaves out thermal and zero-point expansion."]}, "run_times": {"this_property": ["HSE06 single point with band energies (68 atoms, 12 k-points, bands at 6 k-points): 25 s on 16 vCPUs (AMD EPYC).", "r²SCAN single point, 2 runs (68 atoms): 7 s (24 k-points) and 9 s (80 k-points) on 16 vCPUs (AMD EPYC).", "r²SCAN single point with band energies, 3 runs (68 atoms, 24 k-points): from 9 s (bands at 35 k-points) to 20 s (bands at 55 k-points) on 16 vCPUs (AMD EPYC), summing to 40 s.", "r²SCAN+SOC single point with band energies (68 atoms, 24 k-points, with a search for the band edges over many further k-points): 21 s on 16 vCPUs (AMD EPYC).", "Together these used 27 vCPU-minutes.", "Of these, the runs added for a study of the band edges with spin–orbit coupling (methods run: r²SCAN, r²SCAN+SOC) used 21 vCPU-minutes.", "A calculation may also rest on runs that weren't added for it."]}}